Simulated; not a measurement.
{"formula": "K2MgZnF6", "space_group": "P4/mmm", "property": "orbital make-up of the electronic states", "method": {"name": "r²SCAN, with Löwdin's projections of the states", "program": "our DFT code", "known_error": "In our tests on 61 crystals, our DFT code and VASP agreed within 0.05 eV on a centre and 1 point on a share nine times in ten, but another choice of orbitals often changes a share by 10 to 60% of itself, and typically moves a centre by 0.1 eV, or by 0.3 for an early metal's d and 0.7 for a metal's p."}, "notes": ["Our DFT code projects the states on free atoms' orbitals, made orthogonal by Löwdin's method, and our own script averages over energy, so counts and shares are approximate.", "A shell's centre is the mean energy of the middle 80% of its filled states, over all its element's atoms, and its marks are the means around their 10% and 90% points. Its count includes its share of the bonds, so a formally empty shell has one too.", "What a shell has below the lowest energy that is counted, as in the 2s bands of N, O and F, is left out, so its count can be short.", "In our tests against measurement (in arXiv:1505.05245 and arXiv:2007.11150), r²SCAN put the d states of Zn and Cd 1.6 to 3.2 eV too high.", "Energies are from the valence-band top, and states are counted down to −12 eV, or −17 for K 3p and Zn 3d. A shell may have gaps between its marks, so its centre is a mean and needn't be a level. Weight in a distant band can pull a mark far out, and the centre too.", "The shares of the highest filled and the lowest empty state are means over any states that are degenerate with them. Those within 0.3 eV can differ, since a flatter band nearby can outweigh that state.", "The remaining notes are on the crystal's structure and ground state.", "The gap of a halide in r²SCAN is typically 25 to 35% too narrow, by our tests."], "caution": "Some of these results are doubtful; see the notes after them.", "structure": {"cell": {"a": 5.677, "c": 4.013}, "sites": [["K", "2e", 0, 0.5, 0.5], ["Mg", "1a", 0, 0, 0], ["Zn", "1c", 0.5, 0.5, 0], ["F", "1b", 0, 0, 0.5], ["F", "1d", 0.5, 0.5, 0.5], ["F", "4j", 0.2469, 0.2469, 0]], "relaxed_in": "r²SCAN", "starting_structure": "a calculated one, made by putting other elements into a structure from the Materials Project or the Crystallography Open Database and relaxing it with the learned potential PET-OMat"}, "values": {"filled_shells": {"K 3p": {"electrons_per_atom": 6.0, "centre_eV": -10.43, "lower_mark_eV": -10.5, "upper_mark_eV": -10.4}, "Zn 3d": {"electrons_per_atom": 10.0, "centre_eV": -2.95, "lower_mark_eV": -4.5, "upper_mark_eV": -0.9}, "F 2p": {"electrons_per_atom": 5.8, "centre_eV": -2.37, "lower_mark_eV": -4.3, "upper_mark_eV": -1.3}}, "shares_within_0.3_eV_of_the_valence_band_top_percent": {"F 2p": 55, "Zn 3d": 43, "the rest": 2}, "shares_within_0.3_eV_of_the_conduction_band_bottom_percent": {"F 2p": 4, "the rest": 96}, "shares_of_the_highest_filled_state_percent": {"F 2p": 56, "Zn 3d": 42, "the rest": 1}, "shares_of_the_lowest_empty_state_percent": {"F 2p": 3, "the rest": 97}}, "ground_state": {"method": "r²SCAN", "program": "our DFT code", "energy_above_hull_meV_per_atom": 1, "magnetic_order": "none"}, "notes_on_the_results": {"notes": ["The highest energy at which K 3p holds most of the states is −10.31 eV, and the next band begins 4.65 eV above that.", "The rest of the states lies in shells that aren't named, such as most elements' outer s, or in no orbital, as between the atoms. At the conduction-band bottom it is so large that the named shells are a poor description. Most metals' empty p shells aren't projected on, so their neighbours' counts and shares take in part of that weight."]}, "run_times": {"this_property": ["Our DFT code, r²SCAN single point with density of states (10 atoms, 150 k-points, 1,400-point k-mesh for the density of states): 11 s on 16 vCPUs (Intel Xeon)."]}}